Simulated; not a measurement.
{"formula": "Rb3AuSn4", "space_group": "Pmmn", "property": "band gap", "method": {"name": "HSE06, without phonons or spin–orbit coupling, but for the values that name the coupling", "program": "dft"}, "notes": ["HSE06's band edges were sought on its k-mesh, at points where the ground state's bands lie at or near their edges, and where its own levels pointed to a narrower gap. So a place that symmetry doesn't fix is usually taken from those bands, and is only rough.", "The change that spin–orbit coupling makes to the gap is from HSE06 made self-consistent with it.", "Coordinates of k are in the reciprocal axes of the conventional cell."], "structure": {"origin_choice": 2, "cell": {"a": 7.263, "b": 13.219, "c": 6.625}, "sites": [["Rb", "2a", 0.25, 0.25, 0.0577], ["Rb", "4e", 0.25, 0.0075, 0.669], ["Au", "2b", 0.25, 0.75, 0.8137], ["Sn", "4e", 0.25, 0.6328, 0.1658], ["Sn", "4f", 0.5358, 0.25, 0.5394]], "relaxed_in": "r²SCAN", "starting_structure": "a calculated one from the Materials Project"}, "values": {"band_gap_eV": 0.97, "gap_type": "indirect", "valence_top_at": "zone-boundary point k = (0.5, 0.5, 0.5)", "conduction_bottom_at": "zone-boundary point k = (0.5, 0.5, 0)", "least_direct_gap_eV": 1.22, "least_direct_gap_at": "near k = (0.46, 0.48, 0)", "band_gap_with_spin_orbit_eV": 0.95, "least_direct_gap_with_spin_orbit_eV": 1.12}, "ground_state": {"method": "r²SCAN", "program": "dft", "energy_above_hull_meV_per_atom": 0, "band_gap_eV": 0.79, "band_gap_with_spin_orbit_eV": 0.76, "magnetic_order": "none"}, "notes_on_the_results": {"on_the_method": {"known_error": "In our tests on 27 semiconductors to which it gave under 1 eV, HSE06 missed the measured gap by 0.2 eV on average."}}, "run_times": {"this_property": ["HSE06 single point with band energies (16 atoms, 24 k-points, bands at 5 k-points): 24 s on 32 vCPUs (AMD EPYC).", "HSE06 single point with band energies (16 atoms, 8 k-points, bands at 3 k-points): 17 s on 16 vCPUs (AMD EPYC 9R45).", "HSE06+SOC single point with band energies (16 atoms, 8 k-points, bands at 3 k-points): 2.1 min on 32 vCPUs (AMD EPYC).", "Together these used 86 vCPU-minutes."]}}